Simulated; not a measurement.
{"material": "amorphous SiO₂/largely crystalline HfO₂ with an oxide layer of 75% Be and 25% Y", "family": "dipole layers between amorphous silica and largely crystalline hafnia", "design": {"dopant": "Be", "codopant": "Y", "share": 25}, "added_cations_1e14_per_cm2": {"Be": 5.44, "Y": 1.81}, "method": "Learned potentials made this structure. NEP89 quenched the two films, and PET-MAD relaxed them, and then, with every mass set to 25 u, melted the middle of the stack at 5000 K, held it at 3200 K for 4.5 ps, cooled it to 1400 K in 9 ps and then to 100 K, and relaxed it. r²SCAN at 500 eV (PAW, Γ point, dipole correction) then relaxed it for up to 12 steps, towards 0.12 eV/Å. Atoms tagged 0 stayed where the potentials put them, and those tagged 2 moved as one body. The undoped stacks' and crystalline oxides' values were calculated beforehand in the DFT code, with the same PAW files. A threshold shift is the vacuum step of a blank, which is the same stack with a layer of HfO₂, less this stack's.", "check_against_measurements": "This method missed its check: for six elements, differences between mean shifts were 0.32 V off, where 0.25 was allowed and predicting no change gives 0.44. That supports a large change's direction, and not its size. The other quantities are unchecked. No measured shift was compared for Be. Measured with Y alone, in other stacks: −0.14 V for 0.1 nm of its oxide, and −0.22 V for 0.7 nm (Zheng et al., IEEE Transactions on Electron Devices, 2022).", "limits": "There is no silicon channel, gate metal or fixed charge, and the layer was put at the interface by hand. The potentials have no explicit long-range electrostatics. PET-MAD's energies favour large dipoles more than r²SCAN's do, so it probably exaggerates differences between layers. The slab's free faces can set its gap. The melt's height is fixed by an assumed volume for each oxide, which the added thickness mostly repeats.", "note": "This is one small glass. Its step scatters from glass to glass by 0.6 to 1.2 V, depending on the layer, so only the mean of many is a prediction. A state's shares are as the DFT code divides it among the atoms, and another division would give other shares.", "zero_of_the_shifts": "The blank only adds HfO₂ to HfO₂, which should shift nothing, yet its vacuum step lies 0.26 ± 0.05 V from that of the stack with no layer, for an unknown cause. So the zero of these shifts is unsure by about that much, and those from the blank were mostly more negative than the measured ones. This layer's mean shift is negative from the blank and positive from the stack with no layer, so the calculation doesn't show which way it moves a threshold.", "threshold_shift_of_all_cells_V": {"mean": -0.084, "standard_error": 0.073, "cells": 128, "mean_from_the_stack_with_no_layer": 0.18}, "r2SCAN": {"vacuum_step_hafnia_less_silica_eV": -2.251, "slab_gap_eV": 3.616, "highest_filled_state_shares": {"Si": 0.04, "O": 0.94, "Hf": 0.0, "Be": 0.03, "Y": 0.0}, "lowest_empty_state_shares": {"Si": 0.01, "O": 0.4, "Hf": 0.57, "Be": 0.01, "Y": 0.0}, "threshold_shift_V": 0.833, "largest_force_left_eV_per_angstrom": 0.071, "dopants": {"Be": {"effective_coordination_number": 3.19, "oxygen_bond_angstrom": 1.579, "share_of_its_oxygens_on_Si": 0.53, "share_of_its_oxygens_on_Hf": 0.47}, "Y": {"effective_coordination_number": 5.18, "oxygen_bond_angstrom": 2.264, "share_of_its_oxygens_on_Si": 0.75, "share_of_its_oxygens_on_Hf": 0.58}}, "Si_O_Si_bridges": 37, "oxygens_on_one_Si": 22, "O_O_bonds": 0}, "structure_from_the_learned_potentials": {"cell_angstrom": [10.5, 10.5, 28.0], "elements": "Si O O Si Si Si Si O O Si Si O Si O O O O O O Si O O Si O O O O Si O Si O Si O O O O O O Si O O O Si O Si O Si Si O Si O Si Si O O Si O O O O O O O Si O Si O O O O O O O O O Hf Hf Hf O O O Hf O Hf O Hf O Hf Hf Hf O O O Hf O O Hf Hf O O Hf Hf O O O Hf O O Hf O O Hf O O O O O Hf Hf O O Hf O O Hf O O Hf Hf O O O O O O O O O O O Hf O O O Be O O O Be O O Y Be O O Be Y Be O O Be", "tags": "00011000001101010111011001100101111101110100111110001101111001001010101012121222221222212211211211212121112211121121212211221222211121121121112211111111111111111", "positions_angstrom": [[0.76, 0.581, 5.892], [4.452, 4.374, 8.057], [8.65, 3.185, 6.781], [6.183, 4.895, 18.105], [9.241, 3.85, 10.445], [4.683, 7.5, 6.591], [5.706, 1.906, 5.984], [0.191, 9.733, 6.598], [2.17, 0.05, 5.239], [8.631, 1.666, 6.192], [7.425, 6.127, 10.791], [4.963, 7.749, 10.376], [9.533, 9.768, 7.741], [1.694, 2.15, 15.192], [4.379, 6.017, 5.978], [5.344, 2.8, 11.788], [1.183, 1.844, 6.817], [10.104, 3.774, 13.509], [7.388, 3.248, 13.15], [1.966, 1.057, 14.033], [5.341, 3.475, 5.719], [5.682, 10.243, 9.462], [6.797, 3.505, 11.647], [3.704, 10.429, 7.494], [3.813, 7.754, 7.947], [4.426, 3.177, 14.967], [10.435, 3.034, 11.064], [9.352, 4.511, 7.384], [2.787, 3.875, 6.081], [4.804, 7.474, 15.212], [4.206, 8.718, 5.601], [1.774, 3.541, 15.955], [10.106, 9.874, 9.278], [4.731, 5.855, 15.368], [5.732, 3.648, 17.25], [5.636, 9.83, 12.092], [7.197, 1.58, 5.441], [7.314, 7.331, 11.845], [3.562, 3.442, 9.16], [8.764, 5.255, 11.181], [8.646, 0.603, 7.434], [3.533, 4.253, 10.502], [1.56, 3.396, 7.028], [2.054, 3.38, 8.573], [3.504, 7.876, 9.57], [3.437, 8.051, 14.57], [0.961, 7.174, 11.246], [3.919, 4.686, 14.53], [3.378, 9.457, 10.161], [7.62, 7.162, 7.74], [9.89, 1.242, 5.198], [4.726, 0.668, 8.524], [4.97, 9.388, 10.659], [4.052, 4.905, 12.995], [8.622, 8.436, 7.737], [9.962, 8.98, 10.607], [7.302, 6.7, 9.276], [3.983, 1.85, 9.383], [6.288, 5.007, 11.192], [9.582, 4.357, 8.98], [0.354, 4.46, 6.749], [10.12, 7.39, 10.261], [4.675, 0.869, 5.264], [4.265, 4.461, 6.433], [0.762, 8.849, 11.709], [3.661, 10.243, 5.869], [2.259, 7.07, 10.24], [8.454, 5.859, 7.156], [9.909, 5.821, 14.924], [5.608, 1.663, 7.601], [8.362, 7.063, 16.457], [6.298, 7.531, 6.853], [2.751, 6.265, 17.585], [6.558, 1.601, 22.799], [8.448, 3.071, 15.543], [5.12, 1.6, 21.274], [7.984, 0.961, 15.858], [10.375, 5.095, 21.269], [6.232, 10.349, 20.987], [9.003, 5.094, 22.738], [3.706, 6.855, 20.794], [10.37, 1.599, 21.271], [7.877, 0.322, 13.897], [5.117, 8.601, 21.279], [3.704, 10.353, 20.791], [7.705, 10.348, 22.371], [8.964, 3.34, 20.786], [8.227, 7.029, 18.559], [7.708, 6.848, 22.372], [7.708, 3.345, 22.369], [9.682, 0.199, 16.59], [9.856, 6.016, 17.959], [3.746, 8.605, 22.751], [2.411, 8.907, 16.057], [1.071, 5.063, 19.325], [8.958, 6.85, 20.787], [3.161, 10.469, 18.815], [4.515, 2.174, 16.825], [1.306, 8.6, 22.799], [2.725, 3.254, 17.268], [2.455, 6.85, 22.376], [9.137, 4.804, 16.454], [6.241, 3.348, 20.978], [10.235, 1.673, 19.095], [0.727, 1.333, 12.986], [1.206, 3.15, 18.778], [0.991, 3.347, 20.978], [6.564, 5.096, 22.799], [7.259, 8.871, 12.959], [4.983, 5.116, 19.2], [7.569, 0.88, 17.963], [2.457, 3.348, 22.373], [3.232, 0.216, 16.777], [10.149, 8.495, 19.06], [0.984, 6.85, 20.985], [4.896, 8.847, 19.166], [0.982, 10.351, 20.985], [4.264, 7.012, 18.502], [2.453, 10.351, 22.375], [8.998, 8.6, 22.742], [5.86, 1.105, 15.814], [6.147, 9.892, 17.803], [3.748, 1.6, 22.748], [3.713, 3.346, 20.79], [1.047, 6.969, 18.326], [6.233, 6.851, 20.988], [1.311, 5.097, 22.799], [10.369, 8.6, 21.271], [5.124, 5.097, 21.275], [7.616, 8.921, 18.772], [7.229, 9.484, 16.204], [2.345, 8.668, 18.305], [8.954, 10.35, 20.785], [6.2, 6.558, 17.819], [2.286, 1.594, 19.269], [6.558, 8.599, 22.802], [0.676, 7.822, 16.309], [8.829, 9.526, 11.646], [1.306, 1.603, 22.8], [7.799, 4.826, 18.234], [9.272, 10.45, 18.541], [1.499, 10.091, 14.663], [3.752, 5.099, 22.744], [8.998, 1.594, 22.744], [0.191, 2.745, 12.487], [0.755, 6.202, 12.473], [6.237, 7.895, 14.528], [4.951, 1.021, 18.569], [7.637, 8.145, 15.531], [7.845, 2.954, 10.54], [8.862, 8.328, 14.38], [5.448, 1.532, 13.544], [9.77, 7.334, 15.493], [3.432, 0.98, 13.478], [2.32, 4.732, 15.031], [0.02, 5.306, 13.52], [10.133, 9.917, 13.491], [8.67, 3.382, 13.97], [0.386, 3.786, 16.818], [4.627, 8.235, 16.706], [4.363, 4.181, 11.708]]}, "structure_after_r2SCAN": {"cell_angstrom": [10.5, 10.5, 28.0], "elements": "Si O O Si Si Si Si O O Si Si O Si O O O O O O Si O O Si O O O O Si O Si O Si O O O O O O Si O O O Si O Si O Si Si O Si O Si Si O O Si O O O O O O O Si O Si O O O O O O O O O Hf Hf Hf O O O Hf O Hf O Hf O Hf Hf Hf O O O Hf O O Hf Hf O O Hf Hf O O O Hf O O Hf O O Hf O O O O O Hf Hf O O Hf O O Hf O O Hf Hf O O O O O O O O O O O Hf O O O Be O O O Be O O Y Be O O Be Y Be O O Be", "tags": "00011000001101010111011001100101111101110100111110001101111001001010101012121222221222212211211211212121112211121121212211221222211121121121112211111111111111111", "positions_angstrom": [[0.76, 0.581, 5.892], [4.452, 4.374, 8.057], [8.65, 3.185, 6.781], [6.407, 5.099, 18.027], [9.266, 3.85, 10.437], [4.683, 7.5, 6.591], [5.706, 1.906, 5.984], [0.191, 9.733, 6.598], [2.17, 0.05, 5.239], [8.631, 1.666, 6.192], [7.511, 6.177, 10.788], [5.047, 7.764, 10.358], [9.533, 9.768, 7.741], [1.87, 2.308, 15.149], [4.379, 6.017, 5.978], [5.407, 2.896, 11.798], [1.183, 1.844, 6.817], [10.221, 3.88, 13.456], [7.484, 3.355, 13.132], [2.133, 1.202, 14.005], [5.341, 3.475, 5.719], [5.723, 10.264, 9.444], [6.857, 3.596, 11.638], [3.704, 10.429, 7.494], [3.813, 7.754, 7.947], [4.62, 3.337, 14.9], [10.458, 3.017, 11.032], [9.352, 4.511, 7.384], [2.787, 3.875, 6.081], [5.023, 7.625, 15.154], [4.206, 8.718, 5.601], [1.974, 3.702, 15.9], [10.172, 9.894, 9.24], [4.932, 6.007, 15.292], [5.956, 3.853, 17.172], [5.764, 9.848, 12.066], [7.197, 1.58, 5.441], [7.454, 7.394, 11.834], [3.564, 3.44, 9.158], [8.826, 5.27, 11.184], [8.646, 0.603, 7.434], [3.54, 4.248, 10.505], [1.56, 3.396, 7.028], [2.054, 3.38, 8.573], [3.581, 7.894, 9.569], [3.68, 8.237, 14.494], [1.054, 7.211, 11.204], [4.104, 4.844, 14.46], [3.451, 9.464, 10.183], [7.62, 7.162, 7.74], [9.89, 1.242, 5.198], [4.726, 0.668, 8.524], [5.052, 9.398, 10.653], [4.201, 5.074, 12.926], [8.622, 8.436, 7.737], [10.073, 9.014, 10.568], [7.346, 6.735, 9.284], [3.981, 1.846, 9.387], [6.348, 5.088, 11.173], [9.582, 4.357, 8.98], [0.354, 4.46, 6.749], [10.196, 7.418, 10.245], [4.675, 0.869, 5.264], [4.265, 4.461, 6.433], [0.881, 8.891, 11.653], [3.661, 10.243, 5.869], [2.338, 7.074, 10.208], [8.454, 5.859, 7.156], [10.103, 5.956, 14.882], [5.608, 1.663, 7.601], [8.597, 7.255, 16.409], [6.298, 7.531, 6.853], [2.992, 6.466, 17.501], [6.834, 1.814, 22.724], [8.62, 3.246, 15.498], [5.396, 1.813, 21.198], [8.222, 1.134, 15.781], [10.652, 5.308, 21.194], [6.508, 10.562, 20.911], [9.279, 5.307, 22.662], [3.983, 7.068, 20.718], [10.646, 1.812, 21.195], [8.124, 0.452, 13.836], [5.394, 8.814, 21.204], [3.981, 10.566, 20.716], [7.982, 10.561, 22.296], [9.241, 3.553, 20.71], [8.46, 7.218, 18.491], [7.984, 7.06, 22.296], [7.985, 3.558, 22.294], [9.914, 0.385, 16.52], [10.081, 6.188, 17.904], [4.023, 8.818, 22.676], [2.646, 9.078, 15.987], [1.315, 5.259, 19.238], [9.234, 7.063, 20.711], [3.404, 10.663, 18.747], [4.748, 2.366, 16.747], [1.582, 8.813, 22.723], [2.947, 3.421, 17.195], [2.732, 7.063, 22.3], [9.346, 4.964, 16.416], [6.517, 3.561, 20.903], [10.492, 1.859, 19.023], [0.902, 1.47, 12.957], [1.454, 3.337, 18.715], [1.268, 3.56, 20.903], [6.84, 5.309, 22.724], [7.438, 8.966, 12.895], [5.228, 5.325, 19.135], [7.81, 1.07, 17.883], [2.733, 3.56, 22.297], [3.464, 0.392, 16.709], [10.411, 8.703, 18.982], [1.261, 7.062, 20.91], [5.146, 9.054, 19.091], [1.259, 10.564, 20.91], [4.49, 7.222, 18.431], [2.729, 10.564, 22.3], [9.275, 8.813, 22.666], [6.092, 1.271, 15.759], [6.388, 10.09, 17.723], [4.024, 1.813, 22.672], [3.99, 3.559, 20.714], [1.271, 7.158, 18.232], [6.509, 7.064, 20.912], [1.588, 5.31, 22.723], [10.646, 8.813, 21.196], [5.401, 5.31, 21.199], [7.865, 9.117, 18.696], [7.465, 9.655, 16.133], [2.594, 8.849, 18.237], [9.231, 10.563, 20.709], [6.425, 6.754, 17.724], [2.549, 1.794, 19.221], [6.835, 8.812, 22.726], [0.902, 7.976, 16.238], [8.965, 9.602, 11.602], [1.582, 1.816, 22.724], [8.017, 5.02, 18.208], [9.506, 10.642, 18.466], [1.672, 10.236, 14.627], [4.028, 5.312, 22.668], [9.275, 1.807, 22.669], [0.308, 2.844, 12.448], [0.885, 6.253, 12.439], [6.471, 8.024, 14.506], [5.188, 1.219, 18.494], [7.873, 8.313, 15.472], [7.859, 2.986, 10.527], [9.087, 8.452, 14.322], [5.624, 1.602, 13.503], [9.988, 7.484, 15.424], [3.604, 1.106, 13.471], [2.513, 4.893, 14.98], [0.152, 5.396, 13.482], [10.309, 10.053, 13.408], [8.783, 3.524, 13.923], [0.59, 3.948, 16.767], [4.853, 8.406, 16.633], [4.424, 4.261, 11.672]]}, "run_times": ["melt and quench of 2 cells with the learned potential PET-MAD, 64 runs (161 atoms): 2,073 to 7,025 s each on 4 vCPUs (AMD EPYC, Intel Xeon).", "r²SCAN relaxation, 128 runs (161 atoms): 112 to 794 s each on 16 vCPUs (AMD EPYC, Intel Xeon).", "HSE06 single point, 4 runs (161 atoms): 350 to 705 s each on 16 vCPUs (AMD EPYC, Intel Xeon)."]}